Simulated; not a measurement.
{"formula": "Ti2WMoC3", "space_group": "Cm", "property": "Bader charges", "method": {"name": "r²SCAN, with Bader's analysis of the density", "program": "our DFT code", "known_error": "In our tests on over 100 crystals, our DFT code's and VASP's mean charges of an element differed by 0.01 e in the median, and by about 0.3 e at most, in perchlorates, where our DFT code's match a calculation with all the electrons."}, "notes": ["Sites are numbered by element in the order of the structure's list, and are given only where an element's atoms differ by 0.05 e or more.", "A Bader charge is not an oxidation state: in a salt it's usually smaller, and in an alloy it also counts how the atoms share the space.", "Our own script averages the atoms' charges, and gives any maximum of the density on a bond between two like atoms of a non-metal or metalloid to those atoms.", "Electrons between the atoms, as in an electride, count as an atom's unless the density has a maximum there.", "The values leave out spin–orbit coupling."], "values": {"mean_charges_e": {"Ti": 1.66, "W": 0.99, "Mo": 0.91, "C": -1.74}, "charges_of_unlike_sites_e": {"C1": -1.69, "C2": -1.81, "C3": -1.72}, "mean_basin_volumes_Å3": {"Ti": 8.4, "W": 15.3, "Mo": 14.5, "C": 10.8}}, "structure": {"cell": {"a": 10.065, "b": 3.042, "c": 5.261, "beta": 101.35}, "sites": [["Ti", "2a", 0, 0, 0], ["Ti", "2a", 0.2511, 0, 0.7511], ["W", "2a", 0.4938, 0, 0.5103], ["Mo", "2a", 0.7559, 0, 0.2382], ["C", "2a", 0.3747, 0, 0.1217], ["C", "2a", 0.6249, 0, 0.8726], ["C", "2a", 0.8766, 0, 0.6293]], "relaxed_in": "r²SCAN", "starting_structure": "a calculated one from the Open Quantum Materials Database"}, "ground_state": {"method": "r²SCAN", "program": "our DFT code", "energy_above_hull_meV_per_atom": 52, "magnetic_order": "none"}, "run_times": {"this_property": ["Our DFT code, r²SCAN single point with Bader charges (7 atoms, 1,024 k-points): 40 s on 4 vCPUs (AMD EPYC)."]}}